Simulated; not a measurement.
{"formula": "La2NiSn3", "space_group": "Pmm2", "property": "relaxed structure and formation energy", "method": {"name": "r²SCAN", "program": "dft", "known_error": "On alloys and other crystals with few anions or none in our tests, it missed measured formation enthalpies by 0.05 eV per atom and volumes by 1.5% on average. Its competing phases and elements may have used any of our builds. Put on one zero, their energies agreed within 0.13 meV per atom in nine of ten, but about one magnetic run in fifty ended in another state."}, "notes": ["A learned potential took the relaxation's first steps, and DFT finished it. No distortion of lower symmetry was looked for, except any that an order of spins or orbitals brings, so the crystal may be unstable against one.", "The values with spin–orbit coupling rest on a further run, with no atom moved. All the others leave it out.", "The hull is built from a list of measured and predicted phases of these elements, in the same method. Most of those were relaxed by a learned potential and then loosely by DFT, which in a few left the potential's cell as it was.", "In our tests the cohesive energies of 22 transition metals missed by 0.4 eV per atom on average, and a compound carries its elements' errors in proportion.", "The states at the Fermi level are averaged over about 0.1 eV.", "A label such as La1 counts that element's sites, in the structure's order.", "The formation energy is relative to double hcp La, ferromagnetic fcc Ni and grey Sn.", "Our list of phases has no other structure of this formula, so none was compared.", "r²SCAN puts grey tin, the reference for Sn, about 0.1 eV per atom too far below white tin, the metal (against the real difference in Mehl et al., arXiv:2010.07168). So a metal's formation energy can be about 0.1 eV too high for each Sn atom, as our fit to measured intermetallics also finds, with a wide scatter. That changes its energy above the hull only where elemental Sn is a competing phase."], "structure": {"cell": {"a": 4.483, "b": 4.618, "c": 7.866}, "sites": [["La", "1a", 0, 0, 0], ["La", "1b", 0, 0.5, 0.483], ["Ni", "1c", 0.5, 0, 0.2919], ["Sn", "1c", 0.5, 0, 0.6079], ["Sn", "1d", 0.5, 0.5, 0.1784], ["Sn", "1d", 0.5, 0.5, 0.8184]], "relaxed_in": "r²SCAN", "before_relaxation": {"source": "a calculated one from the Alexandria database", "space_group": "Pmm2", "cell": {"a": 4.438, "b": 4.65, "c": 7.946}, "sites": [["La", "1a", 0, 0, 0], ["La", "1b", 0, 0.5, 0.4825], ["Ni", "1c", 0.5, 0, 0.2932], ["Sn", "1c", 0.5, 0, 0.6096], ["Sn", "1d", 0.5, 0.5, 0.1782], ["Sn", "1d", 0.5, 0.5, 0.8199]]}}, "values": {"formation_energy_eV_per_atom": -0.69, "energy_above_hull_meV_per_atom": 82, "cohesive_energy_eV_per_atom": 4.41, "band_gap_eV": 0.0, "states_at_fermi_level_per_eV_per_atom": 0.44, "unenhanced_sommerfeld_coefficient_mJ_per_K2_per_mol_of_atoms": 1.04, "density_g_per_cm3": 7.06, "volume_Å3_per_atom": 27.14, "magnetic_order": "none", "formation_energy_with_spin_orbit_eV_per_atom": -0.693, "band_gap_with_spin_orbit_eV": 0.0, "states_at_fermi_level_with_spin_orbit_per_eV_per_atom": 0.44, "dimensions_of_bonding": 3, "is_polar": true, "nearest_neighbours_Å": {"Ni–Sn": 2.48, "Sn–Sn": 2.83, "La–Ni": 3.21, "La–Sn": 3.28}, "neighbours": {"La1": "2 Ni at 3.21 Å and 10 Sn (4 at 3.51, 4 at 3.52 and 2 at 3.81 Å)", "La2": "8 Sn (2 at 3.28, 4 at 3.36 and 2 at 3.46 Å) and 4 Ni at 3.55 Å", "Ni": "3 Sn (2 at 2.48 and 1 at 2.49 Å) and 6 La (2 at 3.21 and 4 at 3.55 Å)", "Sn1": "1 Ni at 2.49 Å, 2 Sn at 2.84 Å and 6 La (4 at 3.36 and 2 at 3.81 Å)", "Sn2": "2 Ni at 2.48 Å (138° apart), 1 Sn at 2.83 Å and 6 La (2 at 3.28 and 4 at 3.51 Å)", "Sn3": "3 Sn (1 at 2.83 and 2 at 2.84 Å) and 6 La (2 at 3.46 and 4 at 3.52 Å)"}, "lowest_mixture_of_other_formulas": [{"formula": "LaNiSn2", "space_group": "Cmcm", "share_of_atoms": 0.667, "formation_energy_eV_per_atom": -0.698, "structure_is_from": "the Materials Project"}, {"formula": "LaSn", "space_group": "Cmcm", "share_of_atoms": 0.333, "formation_energy_eV_per_atom": -0.919, "structure_is_from": "the Materials Project"}], "energy_above_that_mixture_meV_per_atom": 82}, "notes_on_the_results": {"notes": ["No lower state came from starting with parallel or opposed spins."]}, "run_times": {"relaxation_and_ground_state": ["The learned potential PET-OMat, first guess at the structure, which DFT may not use (6 atoms): 8 s on 4 vCPUs (Intel Xeon).", "r²SCAN single point, 12 runs: from 16 s (6 atoms, 256 k-points, light settings) to 78 s (12 atoms, 112 k-points, spin-polarised, light settings) on 4 vCPUs (Intel Xeon), summing to 7.7 min.", "r²SCAN single point (12 atoms, 128 k-points, spin-polarised, light settings): 22 s on 16 vCPUs (Intel Xeon).", "r²SCAN relaxation (6 atoms, 224 k-points, 5 steps): 35 s on 4 vCPUs (Intel Xeon).", "r²SCAN relaxation (6 atoms, 540 k-points, 5 steps): 26 s on 16 vCPUs (Intel Xeon).", "r²SCAN single point with band energies (6 atoms, 280 k-points, bands at 219 k-points): 18 s on 16 vCPUs (Intel Xeon).", "r²SCAN single point with density of states (6 atoms, 128 k-points, 1,024-point k-mesh for the density of states): 31 s on 4 vCPUs (Intel Xeon).", "r²SCAN+SOC single point with density of states (6 atoms, 128 k-points, 1,024-point k-mesh for the density of states): 31 s on 16 vCPUs (Intel Xeon).", "Together these used 61 vCPU-minutes."]}}